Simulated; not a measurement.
{"formula": "GdCu2O4", "space_group": "C2/c", "property": "Bader charges", "method": {"name": "r²SCAN, with Bader's analysis of the density", "program": "our DFT code", "known_error": "In our tests on over 100 crystals, our DFT code's and VASP's mean charges of an element differed by 0.01 e in the median, and by about 0.3 e at most, in perchlorates, where our DFT code's match a calculation with all the electrons."}, "notes": ["Sites are numbered by element in the order of the structure's list, and are given only where an element's atoms differ by 0.05 e or more.", "A Bader charge is not an oxidation state: in a salt it's usually smaller, and in an alloy it also counts how the atoms share the space.", "Our own script averages the atoms' charges, and gives any maximum of the density on a bond between two like atoms of a non-metal or metalloid to those atoms.", "The remaining notes are on the crystal's structure and ground state.", "r²SCAN can choose the wrong magnetic order, or give one to a crystal that really has none."], "caution": "The crystal's structure or ground state is in some doubt; see the notes after the results.", "values": {"mean_charges_e": {"Gd": 2.19, "Cu": 1.19, "O": -1.14}, "charges_of_unlike_sites_e": {"Cu1": 1.15, "Cu2": 1.22}, "mean_basin_volumes_Å3": {"Gd": 13.7, "Cu": 9.3, "O": 11.4}}, "structure": {"cell": {"a": 7.931, "b": 9.605, "c": 5.661, "beta": 133.77}, "sites": [["Gd", "4e", 0, 0.3754, 0.25], ["Cu", "4a", 0, 0, 0], ["Cu", "4c", 0.25, 0.25, 0], ["O", "8f", 0.1521, 0.1779, 0.1896], ["O", "8f", 0.2145, 0.4245, 0.102]], "relaxed_in": "r²SCAN", "starting_structure": "a calculated one from the Materials Project"}, "ground_state": {"method": "r²SCAN", "program": "our DFT code", "energy_above_hull_meV_per_atom": 0, "magnetic_order": "antiferromagnetic"}, "notes_on_the_results": {"notes": ["The remaining notes are on the crystal's structure and ground state.", "Without a U, the gap in r²SCAN of a compound with moments on an open d shell can be several times too narrow."]}, "run_times": {"this_property": ["Our DFT code, r²SCAN single point with Bader charges (14 atoms, 245 k-points, spin-polarised): 46 s on 16 vCPUs (AMD EPYC)."]}}